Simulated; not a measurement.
{"reaction": "[NbO(H₃SiO₄)(OH)₂(H₂O)₂] + H₄SiO₄ ⇌ [NbO(H₃SiO₄)₂(OH)(H₂O)₂] + H₂O", "what": "Exchange of hydroxide, oxide or water for H₄SiO₄, to give Nb(V) with 2 × silicate, at a net charge of 0", "ligand": {"name": "silicate", "as_a_neutral_molecule": "H₄SiO₄", "SMILES_without_its_movable_protons,_and_with_its_donors_numbered": "[O-:1][Si]([O-:2])([O-:3])[O-:4]"}, "about": "An equilibrium in water at 25 °C and infinite dilution, of the sort that decides what wet etches, cleans and polishes dissolve and keep in solution. A complex here has one central atom, and is given in its lowest form found, with whatever number of bound waters that has. Ions and ligands are crossed to fill series, so many of these species would really precipitate, polymerise or react further, or form too slowly to be seen, and none of that is considered.", "series": ["Exchange of hydroxide, oxide or water for H₄SiO₄, to give M(V) with 2 × silicate, at a net charge of 0", "Exchange of hydroxide, oxide or water for L, with a charge of 0, to give Nb(V) with 2 × L, at a net charge of 0", "Exchange of hydroxide, oxide or water for H₄SiO₄, to give Nb(V) with n × silicate, at a net charge of 0", "Exchange of hydroxide, oxide or water for H₄SiO₄, to give Nb(V) with 2 × silicate, at a net charge of q"], "method": {"solvent": "There are two models of the water, both inside a continuum. The fuller one gives each solute 12 explicit outer waters, beyond any that are bound to its centre. The other has no outer waters. The continuum has no hydrogen bonds, and hydrates small or highly charged ions too weakly, so without outer waters a reaction that neutralises charge is often too favourable by many powers of ten.", "structures": "The learned potential OrbMol-v2, with a cheap continuum and corrections from DFT, searched the number of bound waters, the donors, the protons' places, the shape and the conformation. The lowest forms were then relaxed in B3LYP-D4 by PySCF, in C-PCM water with SMD's radii, with def2-SVP on H to F, def2-TZVP on heavier atoms (less the main groups' f functions), and diffuse functions on N, chalcogens and halogens. They were ranked by their free energy in ωB97M-V, the main method, less 8 kJ/mol for each bound water, which is our estimate of its gain from outer waters. The lowest was given outer waters, as were any close second and any likely form with one or two more bound waters, which may last only among outer ones. The lowest of those was then taken, by that method and the potential's vibrations, or by DFT's own where those were in doubt. It's used in every method. The model with no outer waters uses the form from which that cluster was begun, which needn't be its own lowest. Except under its clusters, a species is described below as it is with no outer waters.", "outer_waters": "The learned potential searched about 250 arrangements of the outer waters on that form, and B3LYP-D4 relaxed the whole of the likeliest cluster in which the solute keeps its protons and ligands. Its vibrations are from one-sided differences of DFT's forces, less the potential's estimate of their anharmonic error. A solute X has the chemical potential of X(H₂O)₁₂, less that of (H₂O)₁₂ at a twelfth of the liquid's concentration. One minimum so stands for the liquid's many arrangements. Bound waters may come off as it relaxes, which leaves more than 12 outer ones, and those further ones are subtracted at water's own chemical potential. The solute's conformation isn't searched again among the waters, so it may keep an inner hydrogen bond that they would really open. A free ligand, or an ion with only water's ligands, usually has the mean of two or three independent searches. Any CCSD(T) value with outer waters is ωB97M-V's, plus what CCSD(T) changes in the reaction without them, in which each proton is for this counted as H₃O⁺ less H₂O. There is none if a species has another form among the waters.", "free_energies": "All methods share the terms for nuclear motion: a rigid rotor with B3LYP-D4's unscaled harmonic vibrations, from differences of its forces, with Grimme's free-rotor entropy for modes under about 100 cm⁻¹. Small imaginary wavenumbers, which waters' nearly free turns often give, count as real. The terms include the spin's multiplicity and the symmetry number, which for a complex and its clusters is that of its donors on the nearest ideal polyhedron, halved if it's chiral and its ligand isn't. A linear complex has the whole molecule's, if that is larger. Other forms, conformers and orbital degeneracy aren't counted. Solutes are at 1 mol/L, and water is the pure liquid.", "stand_ins": "So it searched again, with a closed-shell element standing in for the centre, for the outer waters of [NbO(H₃SiO₄)(OH)₂(H₂O)₂], and for the outer waters of [NbO(H₃SiO₄)₂(OH)(H₂O)₂]. DFT relaxed both results with the real element, and the second was taken if it was clearly lower or a new form.", "energies": "Final energies are single points by PySCF, in the def2-TZVPD basis with density fitting, in SMD's continuum of water at 25 °C, with SMD18's radii for Br and I and at least 2 Å for each metal. Elements past Kr have def2's scalar-relativistic core potentials, and there is no other relativity, no spin–orbit coupling and no counterpoise correction. The second continuum is C-PCM, with 1.2 times the van der Waals radii (1.32 Å for H, and at least 2.4 Å for metals) and no surface tensions. The values in a vacuum are on the same structures. There most ions with two or more negative charges don't bind their last electrons, which only the basis holds in.", "water": "With outer waters, a water molecule's chemical potential is the step from (H₂O)₁₂ to (H₂O)₁₃, by the means of about 16 searches of each. Without them, it's that of one molecule in the continuum, at 55.34 mol/L.", "properties": "Charges, spins and Wiberg's bond orders are of ωB97M-V's orbitals in SMD, in intrinsic atomic orbitals that are built on the free atoms' Hartree–Fock orbitals. The frontier levels are that calculation's too, where the lowest empty one is often a diffuse state, and the dipole is about the centre of mass.", "tests": "Of 464 species that were searched again with twice the starts, 13 came out over 14 kJ/mol lower with outer waters, which is 2.5 powers of ten in a constant, and 13 as much higher. The largest fall was 25 kJ/mol. Of 925 searches of outer waters on ions that had several, 1 ended over 25 kJ/mol above their middle one, or the lower of two. Such a stray is left out, but wouldn't be noticed in a complex with a ligand, which nearly always has only one. In 189 reactions with no outer waters, ωB97M-V/def2-QZVPPD was 2.9 kJ/mol from the main method on average (4.2% of their free energies' mean size). In 189 reactions with no outer waters, ωB97M-V by Psi4 was 0.9 kJ/mol from the main method on average (1.3% of their free energies' mean size).", "runs": "The runs below include those on rival forms, whose warnings needn't apply to the forms that are used."}, "results": [{"model": "with 12 outer waters", "equation": "[NbO(H₃SiO₄)(OH)₂(H₂O)₂] + H₄SiO₄ ⇌ [NbO(H₃SiO₄)₂(OH)(H₂O)₂] + H₂O", "known_error": "We found too few measured constants of this sort to check it. As a rough guide, this is the check of our binding constants. Against 553 binding constants that were measured, or follow from measured constants, ωB97M-V's values with 12 outer waters were 2.5 powers of ten off on average (50% of their mean size), with a mean error of +1.8.", "scatter": "Independent searches of one solute's outer waters scatter by about 6 kJ/mol, which here is a standard deviation of about 1.5 in the value.", "log₁₀ K of exchange": {"ωB97M-V": 3.4, "PBE0-D3(BJ)": 3.4, "r²SCAN-D4": 2.3}, "agreement": "The 3 methods agree in sign, and span 1.1, or 32% of ωB97M-V's value. They share the structures and the model of the water, whose errors aren't in that spread."}, {"model": "with no outer waters", "equation": "[NbO(H₃SiO₄)(OH)₂(H₂O)₂] + H₄SiO₄ ⇌ [NbO(H₃SiO₄)₂(OH)(H₂O)₂] + H₂O", "known_error": "We found too few measured constants of this sort to check it. As a rough guide, this is the check of our binding constants. Against 553 binding constants that were measured, or follow from measured constants, ωB97M-V's values with no outer waters were 9.3 powers of ten off on average (185% of their mean size), with a mean error of +9.3.", "log₁₀ K of exchange": {"ωB97M-V": 1.9, "PBE0-D3(BJ)": 2.1, "r²SCAN-D4": 1.7, "LC-ωPBE-D3(BJ)": 2.5}, "agreement": "The 4 methods agree in sign, and span 0.8, or 42% of ωB97M-V's value. They share the structures and the model of the water, whose errors aren't in that spread.", "in_another_continuum": {"ωB97M-V in C-PCM": 1.6}}], "free_energy's_parts_kJ_per_mol": {"ωB97M-V energy in a vacuum": -13.4, "ωB97M-V SMD solvation": -20.4, "B3LYP-D4 nuclear motion, with spin and symmetry": 23.1, "total with no outer waters": -10.6, "ωB97M-V change to the model with outer waters": -8.8, "total with 12 outer waters": -19.4}, "species": [{"species": "[NbO(H₃SiO₄)(OH)₂(H₂O)₂]", "spin": "singlet", "coordination_number": 6, "shape": "distorted octahedral", "opposite_each_other": ["H₂O and O", "H₂O and OH"], "bonds_to_the_centre": [{"donor": "O of H₃SiO₄", "B3LYP-D4_lengths_Å": [2.007], "ωB97M-V_bond_orders": [0.64]}, {"donor": "O", "B3LYP-D4_lengths_Å": [1.735], "ωB97M-V_bond_orders": [1.83]}, {"donor": "OH", "B3LYP-D4_lengths_Å": [1.944, 1.966], "ωB97M-V_bond_orders": [0.85, 0.78]}, {"donor": "H₂O", "B3LYP-D4_lengths_Å": [2.292, 2.448], "ωB97M-V_bond_orders": [0.27, 0.17]}], "ωB97M-V_charges_e": {"Nb": 1.82, "H₃SiO₄": -0.46, "OH, on average": -0.44, "H₂O, on average": 0.1, "O": -0.69}, "the_ligands'_movable_protons_are_on": {"O": 3}, "most_positive_proton": {"on": "O", "ωB97M-V_charge_e": 0.433, "B3LYP-D4_bond_length_Å": 0.97}, "ωB97M-V_levels_eV": {"highest filled": -10.96, "lowest empty": 0.528}, "ωB97M-V_dipole_D": 14.99, "ωB97M-V_SMD_solvation_energy_kJ_per_mol": -171.5, "B3LYP-D4_zero_point_energy_kJ_per_mol": 330.5, "symmetry_number": 0.5, "searched": {"relaxations by the learned potential": 660, "constitutions ranked by DFT": 76, "forms that DFT began to relax": 12}, "other_forms": [{"form": "[NbO(H₃SiO₄)(OH)₂(H₂O)]", "spin": "singlet", "shape": "trigonal bipyramidal", "donors": {"O of H₃SiO₄": 1, "H₂O": 1, "OH": 2, "O": 1}, "the_ligands'_movable_protons_are_on": {"O": 3}, "free_energy_above_it_with_no_outer_waters_kJ_per_mol": {"ωB97M-V": 6.3, "PBE0-D3(BJ)": 1.1, "r²SCAN-D4": 8.4, "LC-ωPBE-D3(BJ)": 2.0}}], "its_clusters_with_outer_waters": [{"hydrogen_bonds_given_to_the_outer_waters": 8, "hydrogen_bonds_taken_from_them": 6, "ωB97M-V_charge_on_them_e": 0.27, "B3LYP-D4_bonds_to_the_centre_Å": {"O of H₃SiO₄": [1.993], "O": [1.737], "OH": [1.963, 1.977], "H₂O": [2.216, 2.498]}, "ωB97M-V_chemical_potential_less_that_with_no_outer_waters_kJ_per_mol": -7.5}]}, {"species": "H₄SiO₄", "spin": "singlet", "the_ligands'_movable_protons_are_on": {"O": 4}, "most_positive_proton": {"on": "O", "ωB97M-V_charge_e": 0.428, "B3LYP-D4_bond_length_Å": 0.969}, "ωB97M-V_most_negative_donor's_charge_e": -0.92, "ωB97M-V_levels_eV": {"highest filled": -11.719, "lowest empty": 0.585}, "ωB97M-V_dipole_D": 0.04, "ωB97M-V_SMD_solvation_energy_kJ_per_mol": -61.8, "B3LYP-D4_zero_point_energy_kJ_per_mol": 146.7, "symmetry_number": 2, "searched": {"relaxations by the learned potential": 176, "constitutions ranked by DFT": 1, "forms that DFT began to relax": 5}, "its_clusters_with_outer_waters": [{"hydrogen_bonds_given_to_the_outer_waters": 4, "hydrogen_bonds_taken_from_them": 5, "ωB97M-V_charge_on_them_e": 0.13, "ωB97M-V_chemical_potential_less_that_with_no_outer_waters_kJ_per_mol": 3.9}, {"hydrogen_bonds_given_to_the_outer_waters": 4, "hydrogen_bonds_taken_from_them": 5, "ωB97M-V_charge_on_them_e": 0.13, "ωB97M-V_chemical_potential_less_that_with_no_outer_waters_kJ_per_mol": 3.7}, {"hydrogen_bonds_given_to_the_outer_waters": 4, "hydrogen_bonds_taken_from_them": 5, "ωB97M-V_charge_on_them_e": 0.12, "ωB97M-V_chemical_potential_less_that_with_no_outer_waters_kJ_per_mol": 6.5}]}, {"species": "[NbO(H₃SiO₄)₂(OH)(H₂O)₂]", "spin": "singlet", "coordination_number": 6, "shape": "distorted octahedral", "opposite_each_other": ["H₂O and O", "H₂O and O of H₃SiO₄", "O of H₃SiO₄ and OH"], "bonds_to_the_centre": [{"donor": "O of H₃SiO₄", "B3LYP-D4_lengths_Å": [1.949, 1.977], "ωB97M-V_bond_orders": [0.78, 0.7]}, {"donor": "O", "B3LYP-D4_lengths_Å": [1.731], "ωB97M-V_bond_orders": [1.83]}, {"donor": "OH", "B3LYP-D4_lengths_Å": [1.986], "ωB97M-V_bond_orders": [0.73]}, {"donor": "H₂O", "B3LYP-D4_lengths_Å": [2.251, 2.48], "ωB97M-V_bond_orders": [0.3, 0.15]}], "ωB97M-V_charges_e": {"Nb": 1.83, "H₃SiO₄, on average": -0.49, "H₂O, on average": 0.13, "O": -0.68, "OH": -0.43}, "the_ligands'_movable_protons_are_on": {"O": 6}, "most_positive_proton": {"on": "O", "ωB97M-V_charge_e": 0.436, "B3LYP-D4_bond_length_Å": 0.971}, "ωB97M-V_levels_eV": {"highest filled": -10.999, "lowest empty": 0.444}, "ωB97M-V_dipole_D": 15.88, "ωB97M-V_SMD_solvation_energy_kJ_per_mol": -222.8, "B3LYP-D4_zero_point_energy_kJ_per_mol": 421.4, "symmetry_number": 0.5, "searched": {"relaxations by the learned potential": 308, "constitutions ranked by DFT": 32, "forms that DFT began to relax": 9}, "other_forms": [{"form": "[NbO(H₃SiO₄)₂(OH)(H₂O)]", "spin": "singlet", "shape": "square pyramidal", "donors": {"O of H₃SiO₄": 2, "O": 1, "H₂O": 1, "OH": 1}, "the_ligands'_movable_protons_are_on": {"O": 6}, "free_energy_above_it_with_no_outer_waters_kJ_per_mol": {"ωB97M-V": 7.2, "PBE0-D3(BJ)": 0.7, "r²SCAN-D4": 7.7, "LC-ωPBE-D3(BJ)": 3.3}}, {"form": "[NbO(H₃SiO₄)₂(OH)(H₂O)]", "spin": "singlet", "shape": "octahedral", "donors": {"O of H₃SiO₄": 2, "OH of H₃SiO₄": 1, "H₂O": 1, "OH": 1, "O": 1}, "the_ligands'_movable_protons_are_on": {"O, bound to the centre": 1, "O": 5}, "free_energy_above_it_with_no_outer_waters_kJ_per_mol": {"ωB97M-V": 17.5, "PBE0-D3(BJ)": 15.9, "r²SCAN-D4": 18.5, "LC-ωPBE-D3(BJ)": 15.5}}], "B3LYP-D4_harmonic_wavenumbers_cm⁻¹": "20 34 37 57 63 104 124 132 136 147 160 164 167 191 199 210 213 220 225 237 250 267 277 299 304 311 324 329 339 341 357 361 371 392 397 415 477 498 528 551 579 590 683 772 777 779 826 832 837 846 869 889 909 910 932 944 949 1018 1074 1573 1586 3361 3460 3762 3775 3791 3793 3810 3815 3815 3818 3845", "B3LYP-D4_atoms_Å": "Nb 0.000 0.000 0.000; O -1.766 -0.655 0.601; Si -3.372 -0.714 0.554; O -3.983 -2.230 0.560; O -3.736 0.102 -0.839; O -4.105 -0.058 1.860; O 1.087 -1.338 0.909; Si 2.130 -2.496 0.447; O 3.134 -2.794 1.703; O 1.392 -3.924 0.107; O 2.956 -1.946 -0.860; O -1.309 1.019 -1.522; O 0.226 1.407 0.984; O -0.314 -1.904 -1.558; O 1.342 0.264 -1.440; H 2.562 -1.134 -1.255; H -3.697 -2.849 -0.127; H 0.768 -3.894 -0.636; H -4.652 0.301 -1.081; H -3.881 0.851 2.111; H 1.827 1.104 -1.444; H -2.271 0.789 -1.482; H -1.028 0.947 -2.449; H -0.062 -1.759 -2.484; H 3.671 -3.600 1.702; H -1.182 -2.334 -1.587", "its_clusters_with_outer_waters": [{"hydrogen_bonds_given_to_the_outer_waters": 9, "hydrogen_bonds_taken_from_them": 6, "ωB97M-V_charge_on_them_e": 0.35, "B3LYP-D4_bonds_to_the_centre_Å": {"O of H₃SiO₄": [1.957, 1.968], "O": [1.757], "OH": [1.96], "H₂O": [2.219, 2.442]}, "ωB97M-V_chemical_potential_less_that_with_no_outer_waters_kJ_per_mol": -20.6}], "the_first_cluster's_B3LYP-D4_atoms_Å": "Nb 0.000 0.000 0.000; O -1.589 -0.802 0.839; Si -3.197 -0.861 1.019; O -3.735 -2.390 1.217; O -3.781 -0.184 -0.369; O -3.704 -0.037 2.336; O 1.319 -0.974 1.068; Si 2.352 -2.219 0.981; O 2.875 -2.594 2.473; O 1.578 -3.539 0.342; O 3.577 -1.904 -0.060; O -1.507 0.573 -1.525; O 0.009 1.561 0.805; O -0.171 -2.132 -1.178; O 1.192 0.313 -1.524; H 4.034 -1.014 -0.032; H -3.314 -3.031 0.592; H 0.956 -3.252 -0.371; H -4.697 0.200 -0.394; H -3.228 0.825 2.461; H 1.849 1.051 -1.468; H -2.440 0.376 -1.249; H -1.392 0.213 -2.450; H 0.130 -2.117 -2.114; H 3.497 -3.369 2.540; H -0.985 -2.686 -1.096; O 4.444 -4.790 2.445; H 5.383 -4.586 2.316; H 4.145 -5.186 1.589; O -1.239 -0.384 -4.017; H -0.424 -0.930 -4.010; H -1.958 -1.007 -4.206; O 1.245 -1.532 -3.462; H 1.364 -0.781 -2.825; H 1.994 -2.142 -3.263; O -2.203 -3.847 -0.498; H -1.642 -4.360 0.143; H -2.554 -4.497 -1.126; O 3.310 -5.695 0.087; H 2.640 -4.975 0.044; H 3.873 -5.556 -0.690; O 1.772 3.639 0.733; H 1.070 2.947 0.813; H 1.307 4.440 0.447; O 4.738 0.476 0.045; H 5.618 0.509 -0.359; H 4.201 1.154 -0.434; O -0.583 -4.956 1.383; H 0.269 -4.530 1.140; H -0.410 -5.909 1.341; O 3.075 2.262 -1.194; H 2.657 2.881 -0.538; H 3.371 2.810 -1.937; O -2.154 2.204 2.474; H -2.569 2.995 2.098; H -1.385 2.019 1.887; O 3.387 -3.068 -2.572; H 3.488 -2.660 -1.679; H 3.133 -3.986 -2.390; O -6.267 0.834 -0.389; H -6.596 1.045 -1.278; H -6.314 1.674 0.094"}], "run_times": ["a search by a learned potential (OrbMol-v2, with a cheap continuum), with single points by B3LYP-D4 in C-PCM water in PySCF (20 atoms): 239 s on 16 vCPUs (Intel Xeon).", "relaxation of the likeliest forms by B3LYP-D4 in C-PCM water, in PySCF, 3 runs (20 atoms): 167 to 623 s each on 8 vCPUs (AMD EPYC, Intel Xeon).", "a search by a learned potential (OrbMol-v2, with a cheap continuum), with single points and forces by B3LYP-D4 in C-PCM water in PySCF, 3 runs (23 to 29 atoms): 396 to 1,134 s each on 16 vCPUs (AMD EPYC).", "a search by a learned potential (OrbMol-v2, with a cheap continuum), with single points by B3LYP-D4 in C-PCM water in PySCF, 2 runs (3 to 9 atoms): 18 to 60 s each on 8 vCPUs (AMD EPYC).", "relaxation of the likeliest forms by B3LYP-D4 in C-PCM water, in PySCF, 2 runs (3 to 9 atoms): 17 to 154 s each on 4 vCPUs (AMD EPYC).", "vibrations by B3LYP-D4 in C-PCM water, in PySCF, 2 runs (3 to 9 atoms): 5 to 172 s each on 4 vCPUs (AMD EPYC).", "def2-TZVPD single points in PySCF, in four functionals in SMD water, and in ωB97M-V also in C-PCM and a vacuum, 12 runs (3 to 20 atoms): 11 to 890 s each on 4 vCPUs (AMD EPYC, Intel Xeon).", "vibrations by B3LYP-D4 in C-PCM water, in PySCF, 5 runs (17 to 26 atoms): 378 to 1,888 s each on 16 vCPUs (AMD EPYC, Intel Xeon).", "a search for forms with more bound waters by a learned potential (OrbMol-v2, with a cheap continuum), with single points by B3LYP-D4 in C-PCM water in PySCF, 2 runs (23 to 29 atoms): 63 to 101 s each on 8 vCPUs (AMD EPYC, Intel Xeon).", "a search of outer waters by a learned potential (OrbMol-v2, with a cheap continuum), 5 runs (45 to 62 atoms): 722 to 1,440 s each on 32 vCPUs (AMD EPYC).", "relaxation with outer waters by B3LYP-D4 in C-PCM water, in PySCF, 5 runs (45 to 56 atoms): 342 to 1,155 s each on 16 vCPUs (AMD EPYC, Intel Xeon).", "a search of outer waters by a learned potential (OrbMol-v2, with a cheap continuum), with a closed-shell stand-in for the centre, 2 runs (56 to 62 atoms): 1,279 to 1,476 s each on 32 vCPUs (AMD EPYC).", "vibrations with outer waters by B3LYP-D4 in C-PCM water, in PySCF, 10 runs (45 to 62 atoms): 1,294 to 5,909 s each on 32 vCPUs (AMD EPYC, Intel Xeon).", "def2-TZVPD single points in PySCF, in three functionals in SMD water, 2 runs (56 to 62 atoms): 1,015 to 1,160 s each on 32 vCPUs (AMD EPYC).", "def2-TZVPD single points in PySCF, in three functionals in SMD water, 3 runs (45 atoms): 561 to 586 s each on 16 vCPUs (AMD EPYC, Intel Xeon).", "relaxation of the likeliest forms by B3LYP-D4 in C-PCM water, in PySCF (26 atoms): 1,708 s on 16 vCPUs (Intel Xeon).", "def2-TZVPD single points in PySCF, in four functionals in SMD water, and in ωB97M-V also in C-PCM and a vacuum, 4 runs (23 to 26 atoms): 618 to 824 s each on 8 vCPUs (AMD EPYC, Intel Xeon).", "relaxation with outer waters by B3LYP-D4 in C-PCM water, in PySCF, 2 runs (62 atoms): 1,483 to 1,808 s each on 32 vCPUs (AMD EPYC)."]}